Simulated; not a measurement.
{"formula": "CdZnO2", "space_group": "Pna2_1", "property": "Bader charges", "method": {"name": "r²SCAN, with Bader's analysis of the density", "program": "our DFT code", "known_error": "In our tests on over 100 crystals, our DFT code's and VASP's mean charges of an element differed by 0.01 e in the median, and by about 0.3 e at most, in perchlorates, where our DFT code's match a calculation with all the electrons."}, "notes": ["A Bader charge is not an oxidation state: in a salt it's usually smaller, and in an alloy it also counts how the atoms share the space.", "Our own script averages the atoms' charges, and gives any maximum of the density on a bond between two like atoms of a non-metal or metalloid to those atoms.", "The remaining notes are on the crystal's structure and ground state.", "The gap of an oxide of Zn, Cd, In or tetravalent Sn in r²SCAN is often half the real one."], "caution": "The crystal's structure or ground state is in some doubt; see the notes after the results.", "structure": {"cell": {"a": 5.897, "b": 6.894, "c": 5.449}, "sites": [["Cd", "4a", 0.0898, 0.1229, 0], ["Zn", "4a", 0.0765, 0.6266, 0.0029], ["O", "4a", 0.0613, 0.6076, 0.3638], ["O", "4a", 0.1004, 0.1423, 0.4073]], "relaxed_in": "r²SCAN", "starting_structure": "a calculated one from the Alexandria database"}, "values": {"mean_charges_e": {"Cd": 1.21, "Zn": 1.28, "O": -1.25}, "mean_basin_volumes_Å3": {"Cd": 16.8, "Zn": 10.8, "O": 13.9}}, "ground_state": {"method": "r²SCAN", "program": "our DFT code", "energy_above_hull_meV_per_atom": 41, "magnetic_order": "none"}, "notes_on_the_results": {"notes": ["The remaining notes are on the crystal's structure and ground state.", "Learned potentials relaxed some other structures of this formula and put them higher, and DFT didn't calculate them, so one may still be lower."]}, "run_times": {"this_property": ["Our DFT code, r²SCAN single point with Bader charges (16 atoms, 160 k-points): 21 s on 4 vCPUs (AMD EPYC)."]}}